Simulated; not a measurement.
{"formula": "CaSeO4", "space_group": "I4_1/a", "property": "point defect", "of": {"defect": "interstitial Li"}, "method": {"name": "r²SCAN supercell at one k-point, searched from several starting structures in PBEsol, corrected for its size, and set against HSE06's band edges", "program": "VASP 6.6.1, with our DFT code for the band edges and the permittivity, and pydefect 0.10.1 for the correction"}, "notes": ["Charges from +1 to −1 were calculated, in a supercell of 60 atoms whose images lie 9.9 Å apart. There, at one mean-value k-point, away from Γ, VASP relaxed seven defect structures with PBEsol, and then, with r²SCAN, the best at each charge that the defect held. A relaxation stops, often at its first step in the second functional, once it is predicted to gain under 4 meV more in the first or 8 meV in the second, and that gain is counted. One that runs out of steps may have up to 50 meV left. The size correction (after Kumagai and Oba) uses a static permittivity of 8.7 to 10.1 by axis.", "Only its likeliest places were calculated, so a lower one may have been missed. Only the nearest neighbours are listed, so longer bonds may be left out. HSE06 often makes so wide a gap too narrow, by a few tenths of an eV or, in the widest, by over 2 eV, so levels may lie further from one edge or both than is given, and one just inside the true gap may be missed. The edges' error also passes into the formation energies of charged states, and of those with a shallow or localised carrier.", "The remaining notes are on the crystal's structure and ground state.", "The gap in r²SCAN is typically 20 to 30% too narrow, by our tests."], "caution": "Some of these results are doubtful; see the notes after them.", "values": {"host_band_gap_eV": 5.78, "stable_charges": [1, 0], "further_charges_may_be_stable": true, "transition_levels": [{"charges": "+1/0", "above_valence_band_eV": 4.29, "below_conduction_band_eV": 1.48}], "formation_energy_with_fermi_level_at_valence_band_top_eV": {"+1": -1.97, "0": 2.32}, "formation_energy_with_fermi_level_in_mid_gap_eV": 0.92, "growth_for_these_energies": {"chemical_potentials_from_elements_at_0_K_eV": {"Li": -2.92}, "in_equilibrium_with": ["solid CaSeO₃ from the Materials Project", "solid CaO from the Materials Project", "solid Li₂SeO₄ from the Materials Project"]}, "unpaired_electrons": {"+1": 0, "0": 1}, "capture_of_a_carrier": {"charge_before": 0, "captures": "hole", "zero_phonon_line_eV": 4.29, "relaxation_energy_eV": 2.08, "mean_phonon_energy_meV": 59, "huang_rhys_factor": 35.0, "classical_barrier_to_nonradiative_capture_eV": 0.59, "emission_peak_if_radiative_eV": 2.22, "emission_width_at_300_K_eV": 0.91}}, "structure": {"origin_choice": 2, "cell": {"a": 5.055, "c": 11.631}, "sites": [["Ca", "4a", 0, 0.25, 0.125], ["Se", "4b", 0, 0.25, 0.625], ["O", "16f", 0.1319, 0.009, 0.7014]], "relaxed_in": "r²SCAN", "starting_structure": "a calculated one from the Materials Project"}, "ground_state": {"method": "r²SCAN", "program": "our DFT code", "energy_above_hull_meV_per_atom": 0, "magnetic_order": "none"}, "notes_on_the_results": {"notes": ["Aligned by the mean electrostatic potential, HSE06's valence-band top lies 0.84 eV below r²SCAN's, and its conduction-band bottom 0.50 eV above r²SCAN's, whose gap is 4.44 eV with the supercell's settings. Unless it is said below, a deep level stays put while those edges move, so its depth changes by that edge's shift.", "At a charge of +1, it has 6 O at 1.98 to 2.15 Å. At a charge of 0, with one unpaired electron and 86% of the atoms' spin on two O and one Se, it has 6 O at 1.93 to 2.14 Å. At a charge of −1, it has 6 O at 1.88 to 2.16 Å.", "By these energies the crystal can't form from O₂ at 1000 K and 1 bar (−1.10 eV for O), so the growth that needs the least of that gas is taken, whether or not it is the best. From its element at 0 K, whatever else that would form, it costs 2.92 eV less.", "At a charge of 0 the defect can capture a hole from the valence-band top, which frees 4.29 eV. The atoms then move, by 3.3 amu^½ Å in mass-weighted distance, and give 2.08 eV to phonons, so the emission peaks at 2.22 eV. Of that relaxation, 0.36 eV is the correction for the cell's size, mostly for the ions' polarisation beyond it. The motion and its forces are only those within the cell. By the forces that set off that motion, the phonons' mean energy is 59 meV, and so the Huang–Rhys factor is 35. That makes the band 0.83 eV wide at half its height in the cold, and 0.91 eV at 300 K. The two states' parabolas cross 0.59 eV up, which is the classical barrier to capture without light. Any error in HSE06's gap passes into these energies. Stiff modes rule the phonons' mean energy, so the Huang–Rhys factor is a lower bound. The hole is taken from its band's edge, though by this method it first traps itself in this crystal, by 0.82 eV, which would lower the zero-phonon line by as much. In our tests in GaN, this method's emission peaks were 0.15 to 0.9 eV too low.", "At a charge of +1 at least one starting structure didn't settle, or rearranged the whole cell, and is left out. At a charge of −1 the defect has more electrons than its kind usually holds. The extra electrons may be trapped on the host's atoms beside it, and no run shows whether they would be lower if trapped far away.", "A charge more negative than 0 would be unusual for this defect, and isn't counted. Whether a charge more negative than 0 is stable isn't known, since that turns on an energy that this method can't give.", "These numbers aren't settled, and are only for information. With the Fermi level at the valence-band top, the formation energy came out at 6.77 eV at a charge of −1. Counted from the valence-band top, the runs put the level (0/−1) at 4.45 eV.", "With the Fermi level less than 1.97 eV above the valence-band top its energy is below zero, so it would form until it had pushed the Fermi level back.", "Another form of this crystal is 1 meV per atom lower, so this one may be unstable to a distortion that this supercell can't hold."], "on_the_method": {"known_error": "This sort of defect wasn't checked systematically, but donors' levels deeper than 0.1 eV were 0.4 eV from measured ones on average, and anion vacancies' 0.6 eV; formation energies were 0.5 eV off for Schottky and Frenkel pairs, nearly all in halides, and a like calculation of neutral oxygen vacancies was 0.8 eV off."}}, "run_times": {"this_property": ["Our DFT code, r²SCAN single point (12 atoms, 75 k-points): 6 s on 4 vCPUs (AMD EPYC).", "Our DFT code, HSE06 single point with band energies (12 atoms, 32 k-points, bands at 1 k-point): 21 s on 16 vCPUs (AMD EPYC).", "Our DFT code, r²SCAN single point with band energies (12 atoms, 128 k-points, bands at 4 k-points): 9 s on 4 vCPUs (AMD EPYC).", "Our DFT code, r²SCAN DFPT Γ-point phonons, permittivity and Born charges with their ground state (12 atoms, 75 k-points, further k-points of its own for the field's response): 24 s on 16 vCPUs (Intel Xeon).", "pydefect, finite-size charge corrections, 8 runs: 2 to 3 s each on 4 vCPUs, summing to 17 s.", "Its runs, timed or not, include those on the perfect crystal, and any on an element, but not those behind its hull of competing phases."]}}